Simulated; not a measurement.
{"formula": "Rb4ThMo4O16", "space_group": "C2/c", "property": "point defect", "of": {"defect": "Ho on Th's site"}, "method": {"name": "HSE06 supercell at one k-point, with the atoms held where r²SCAN left them after a search in PBEsol, and corrected for its size, with the 4f electrons of Ho held in the core, as many as Ho³⁺ has", "program": "VASP 6.6.1, with our DFT code for the band gap and the permittivities, and pydefect 0.10.1 for the correction", "known_error": "This sort of defect wasn't checked systematically, but donors' levels deeper than 0.1 eV were 0.3 eV from measured ones on average, and anion vacancies' 0.5 eV; any level at which the 4f shell of Ho gains or loses an electron is missing, and so is any charge that needs one; it binds localised holes less deeply than our study in r²SCAN, by up to 2 eV in the widest gaps."}, "notes": ["Charges from +1 to −1 were calculated, in a supercell of 100 atoms whose images lie 12.8 Å apart. There, at one mean-value k-point, away from Γ, VASP relaxed ten defect structures with PBEsol, and then, with r²SCAN, the best at each charge that the defect held. A relaxation stops, often at its first step in the second functional, once it is predicted to gain under 4 meV more in the first or 8 meV in the second, and that gain is counted. One that runs out of steps may have up to 50 meV left. The size correction (after Kumagai and Oba) uses a static permittivity of 7.3 to 10.3 by axis.", "VASP then ran HSE06 on four of the defect's structures and on the perfect cell, with the atoms held. Those are the states that were stable in r²SCAN or might become so, and the hybrid hasn't tested any other charge. The valence-band top is the perfect cell's highest level, moved by r²SCAN's step from its k-point to the true top, and the gap of 5.1 eV is HSE06's by our DFT code. These values leave out spin–orbit coupling, which hardly changes the ground state's gap.", "The remaining notes are on the crystal's structure and ground state.", "In a wide-gap oxide of Ti, V, Nb, Ta, Mo or W, the gap in r²SCAN is typically 0 to 15% below the measured edge of absorption, by our tests."], "caution": "Some of these results are doubtful; see the notes after them.", "structure": {"cell": {"a": 26.921, "b": 6.39, "c": 11.408, "beta": 114.05}, "sites": [["Rb", "8f", 0.1106, 0.2483, 0.2058], ["Rb", "8f", 0.2253, 0.2523, 0.6494], ["Th", "4e", 0, 0.7475, 0.25], ["Mo", "8f", 0.0509, 0.2453, 0.474], ["Mo", "8f", 0.1637, 0.2176, 0.9182], ["O", "8f", 0.0027, 0.0535, 0.381], ["O", "8f", 0.0318, 0.362, 0.5919], ["O", "8f", 0.0554, 0.4408, 0.3678], ["O", "8f", 0.0911, 0.1583, 0.8393], ["O", "8f", 0.114, 0.1328, 0.5546], ["O", "8f", 0.1806, 0.4221, 0.8389], ["O", "8f", 0.1834, 0.2852, 0.0804], ["O", "8f", 0.1976, 0.01, 0.4051]], "relaxed_in": "r²SCAN", "starting_structure": "a measured one from the Crystallography Open Database"}, "values": {"stable_charges": null, "transition_levels": null}, "ground_state": {"method": "r²SCAN", "program": "our DFT code", "energy_above_hull_meV_per_atom": 0, "magnetic_order": "none"}, "notes_on_the_results": {"notes": ["Its levels in HSE06 aren't settled, since not every run finished soundly.", "Counting from the valence-band top, the study from r²SCAN's energies, in the same gap, has (+1/0) unsettled at 0.89 eV; (0/−1) at 1.46 eV. That study's energy at a charge of 0 isn't plain r²SCAN's, whose self-interaction tends to spread a carrier. The trapped hole's energy is taken from its orbital, as calculated in the same structure without that carrier.", "These further numbers aren't settled. By HSE06's own states, at +1, 0 and −1, the metastable (0/−1) lies 1.03 eV above the valence-band top, and (+1/−1) lies 1.22 eV above the valence-band top."]}, "run_times": {"this_property": ["Our DFT code, r²SCAN single point (50 atoms, 15 k-points): 12 s on 16 vCPUs (AMD EPYC).", "Our DFT code, HSE06 single point with band energies (50 atoms, 9 k-points, bands at 4 k-points): 6.1 min on 32 vCPUs (AMD EPYC).", "Our DFT code, r²SCAN single point with band energies (50 atoms, 36 k-points, bands at 4 k-points): 22 s on 16 vCPUs (AMD EPYC).", "Our DFT code, r²SCAN DFPT Γ-point phonons, permittivity and Born charges with their ground state (50 atoms, 15 k-points, further k-points of its own for the field's response): 4.4 min on 16 vCPUs (AMD EPYC).", "pydefect, finite-size charge corrections, 20 runs: 2 to 5 s each on 4 vCPUs, summing to 54 s.", "Its runs, timed or not, include those on the perfect crystal, and the semilocal search for the defect's structures."]}}